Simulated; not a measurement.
{"material": "amorphous Ca₀.₉Si₀.₁O₁.₁ on GaN", "family": "amorphous insulators on GaN and silicon carbide", "design": {"channel": "GaN", "host": "Ca", "guest": "Si", "share": 0.1, "nitrogen": 0}, "what": "one cell of amorphous Ca₀.₉Si₀.₁O₁.₁", "formula": "Ca48O58Si5", "method": "Quenched from the melt with the learned potential PET-MAD, which also gave the vibrations, and relaxed with its cell in r²SCAN (our DFT code). The gap with vibrations is from one snapshot, so its difference from the gap at rest is noisy. A gap is at Γ. It passes over one filled level for every 20 anions, and up to as many empty ones that are spread over fewer than ten atoms. Our DFT code is version 0.2.0, and VASP is version 6.6.1, in our patched build r10. PET-MAD gives forces in two ways, as the gradient of its energy and by a quicker direct prediction, which needn't agree with it. This cell was quenched with the gradient, and the glasses in the method's own check against measurements with the direct forces. The optical permittivity is from r²SCAN in VASP.", "check_against_measurements": {"summary": "Barriers for holes were compared with 18 photoemission values from three groups, mostly of simple oxides on GaN. A change of insulator within one group's values was 0.63 eV off, against 1.03 eV for predicting no change, but among the metal oxides alone it was hardly better than predicting no change. Barriers for electrons failed the same check (1.6 eV off, no better than no change), and oxynitrides, the interface's own dipole and the other properties are unchecked.", "properties": {"barrier for holes": {"bar": "missed, with an error in a change of 0.63 eV, where 0.5 was allowed and predicting no change gives 1.03", "least_change_taken_as_resolved": "0.65 eV"}}, "failed": {"barrier for electrons": "an error in a change of 1.63 eV, against a bar of 0.50 and 1.60 for predicting no change"}}, "known_limit": "Against 12 measured cases on GaN and SiC, ten of this method's conduction edges were within about 0.8 eV, as often high as low. MgO's was about 3 eV too low, and that of an oxide of Al and Ti 1.5 eV too high. So a change in the barrier for electrons between insulators was no better than predicting none.", "caveats": ["By our own rule, a cell is partly crystallised if its cations' strongest Bragg peak is over half a perfect crystal's. Glassy ones have 0.15 to 0.4 of it, and some lie between.", "The hybrid's gaps of these glasses can miss those of real films by about 2 eV either way. Silica's is 9.9 eV against a measured 8.9 (Afanas'ev and Stesmans, 2000), and MgO's barriers on GaN are 2.3 eV for holes and 0.1 for electrons, against a measured 1.2 and 2.8 (Supardan and colleagues, 2019)."], "quench_ps": 13.8, "partly_crystallised": false, "density_g_cm3": 2.92, "optical_permittivity_zz": 3.187, "gap_ev": {"r2scan": 3.292, "hse06": 4.285, "dielectric_dependent_pbe0": 5.569, "dielectric_dependent_pbe0_with_vibrations": 5.39}, "cations": {"Ca": {"anions_around": 5.375, "median_bond_angstrom": 2.351}, "Si": {"anions_around": 4.0, "median_bond_angstrom": 1.642}}, "largest_force_left_ev_angstrom": 0.033, "structure_from_learned_potential": {"lattice_angstrom": [[11.966, 0.0, 0.0], [0.0, 11.966, 0.0], [0.0, 0.0, 11.966]], "sites_fractional": [["O", 0.2694, 0.1029, 0.3517], ["Ca", 0.4673, 0.167, 0.7066], ["O", 0.3831, 0.7738, 0.0664], ["O", 0.6597, 0.5341, 0.5258], ["Ca", 0.5126, 0.8883, 0.8429], ["O", 0.3484, 0.3946, 0.1985], ["Ca", 0.6953, 0.9985, 0.5891], ["O", 0.2942, 0.2144, 0.0538], ["O", 0.8615, 0.6779, 0.6032], ["Ca", 0.0758, 0.4239, 0.5799], ["O", 0.7636, 0.6907, 0.0841], ["Ca", 0.8792, 0.5388, 0.1259], ["O", 0.0424, 0.5462, 0.0191], ["Ca", 0.0372, 0.8893, 0.3735], ["O", 0.7808, 0.2778, 0.5163], ["O", 0.6716, 0.5086, 0.7731], ["O", 0.6432, 0.6557, 0.2998], ["Ca", 0.6834, 0.3406, 0.8644], ["Ca", 0.3245, 0.5003, 0.5385], ["O", 0.0505, 0.2712, 0.9439], ["Ca", 0.2667, 0.3964, 0.7832], ["Ca", 0.5487, 0.9601, 0.3218], ["Ca", 0.6976, 0.093, 0.8435], ["Ca", 0.5528, 0.688, 0.4556], ["Ca", 0.0012, 0.0608, 0.5717], ["Si", 0.3023, 0.4681, 0.2992], ["O", 0.6433, 0.755, 0.8701], ["O", 0.98, 0.0803, 0.3865], ["Ca", 0.0103, 0.222, 0.7608], ["Ca", 0.3789, 0.2001, 0.2287], ["O", 0.3083, 0.7766, 0.6005], ["O", 0.9327, 0.4536, 0.4709], ["Ca", 0.7915, 0.5592, 0.3898], ["O", 0.4691, 0.6272, 0.6303], ["O", 0.6625, 0.0641, 0.4177], ["Ca", 0.5607, 0.4843, 0.2491], ["O", 0.0785, 0.0506, 0.7825], ["Ca", 0.8087, 0.765, 0.2492], ["O", 0.1843, 0.8201, 0.2917], ["Ca", 0.7123, 0.3257, 0.1224], ["O", 0.9466, 0.8905, 0.1971], ["Ca", 0.1656, 0.1143, 0.9552], ["Ca", 0.4265, 0.3627, 0.0272], ["O", 0.2444, 0.3891, 0.3964], ["O", 0.8302, 0.1253, 0.6782], ["Si", 0.7779, 0.2474, 0.6466], ["O", 0.4035, 0.54, 0.3644], ["Ca", 0.3203, 0.9012, 0.1928], ["Ca", 0.141, 0.5987, 0.8627], ["O", 0.5763, 0.0158, 0.725], ["O", 0.7539, 0.1976, 0.9858], ["O", 0.215, 0.561, 0.2479], ["O", 0.6078, 0.9905, 0.9668], ["Ca", 0.1604, 0.39, 0.0782], ["Ca", 0.5626, 0.7458, 0.1596], ["O", 0.8623, 0.8283, 0.4266], ["Si", 0.824, 0.799, 0.5543], ["O", 0.5061, 0.2521, 0.8913], ["O", 0.1217, 0.7785, 0.7962], ["O", 0.0946, 0.2379, 0.5936], ["O", 0.1222, 0.9131, 0.544], ["O", 0.0506, 0.0651, 0.1057], ["Ca", 0.7427, 0.8559, 0.0022], ["Ca", 0.9239, 0.2047, 0.0753], ["Ca", 0.2644, 0.2194, 0.514], ["O", 0.3773, 0.3458, 0.6342], ["Ca", 0.4122, 0.6216, 0.9654], ["Ca", 0.8197, 0.016, 0.3141], ["Ca", 0.6851, 0.588, 0.9524], ["O", 0.0301, 0.3218, 0.2178], ["O", 0.4276, 0.8244, 0.3528], ["O", 0.5543, 0.2779, 0.2091], ["Si", 0.3593, 0.6865, 0.6898], ["O", 0.6841, 0.9069, 0.1994], ["O", 0.081, 0.4513, 0.7617], ["Ca", 0.2545, 0.8342, 0.9302], ["Ca", 0.1151, 0.7307, 0.6105], ["Ca", 0.1072, 0.1516, 0.2719], ["Ca", 0.6521, 0.6807, 0.7009], ["O", 0.9504, 0.6329, 0.2683], ["O", 0.8493, 0.3345, 0.7289], ["O", 0.8694, 0.8989, 0.637], ["Ca", 0.2311, 0.9657, 0.7089], ["O", 0.4596, 0.0381, 0.1736], ["O", 0.1151, 0.8619, 0.0514], ["O", 0.1607, 0.5893, 0.4939], ["O", 0.7941, 0.4371, 0.9927], ["O", 0.2907, 0.4796, 0.9456], ["O", 0.7917, 0.1806, 0.2294], ["Ca", 0.8982, 0.2976, 0.3581], ["Ca", 0.9772, 0.8978, 0.8035], ["Ca", 0.6471, 0.0848, 0.1211], ["Ca", 0.2972, 0.9498, 0.4663], ["O", 0.3367, 0.0732, 0.6018], ["O", 0.6844, 0.8046, 0.555], ["O", 0.2732, 0.5815, 0.7107], ["O", 0.3859, 0.7417, 0.811], ["O", 0.5398, 0.5291, 0.0635], ["O", 0.6477, 0.2564, 0.6902], ["Ca", 0.281, 0.6999, 0.382], ["Ca", 0.0979, 0.7008, 0.1639], ["O", 0.7542, 0.4196, 0.2761], ["Si", 0.0049, 0.9368, 0.0833], ["Ca", 0.952, 0.4246, 0.8944], ["Ca", 0.4356, 0.0972, 0.9859], ["Ca", 0.0631, 0.5082, 0.3485], ["Ca", 0.556, 0.4368, 0.6443], ["Ca", 0.6608, 0.2412, 0.3661], ["Ca", 0.8172, 0.493, 0.6227], ["O", 0.9147, 0.9371, 0.9795], ["O", 0.3196, 0.9973, 0.8822]]}, "structure_after_r2scan": {"lattice_angstrom": [[11.932, 0.002, -0.203], [0.002, 11.875, 0.1], [-0.203, 0.1, 12.012]], "sites_fractional": [["O", 0.2634, 0.1068, 0.3561], ["Ca", 0.4789, 0.1726, 0.7029], ["O", 0.3808, 0.7619, 0.0603], ["O", 0.6615, 0.5391, 0.5211], ["Ca", 0.5073, 0.9052, 0.8442], ["O", 0.3659, 0.3952, 0.2222], ["Ca", 0.7033, 0.0116, 0.5844], ["O", 0.2856, 0.2193, 0.062], ["O", 0.8869, 0.6908, 0.6052], ["Ca", 0.0548, 0.4134, 0.5915], ["O", 0.7744, 0.6841, 0.0834], ["Ca", 0.8989, 0.5296, 0.1182], ["O", 0.0459, 0.5453, 0.008], ["Ca", 0.0433, 0.9023, 0.3654], ["O", 0.7789, 0.2387, 0.5125], ["O", 0.682, 0.5207, 0.7718], ["O", 0.6346, 0.6606, 0.2951], ["Ca", 0.6663, 0.339, 0.867], ["Ca", 0.3073, 0.4969, 0.5513], ["O", 0.0418, 0.2678, 0.9483], ["Ca", 0.3036, 0.3807, 0.7983], ["Ca", 0.5563, 0.9331, 0.3127], ["Ca", 0.7324, 0.0736, 0.8539], ["Ca", 0.5506, 0.6891, 0.4567], ["Ca", 0.0006, 0.0622, 0.5672], ["Si", 0.2999, 0.4666, 0.3111], ["O", 0.6206, 0.7504, 0.8919], ["O", 0.9786, 0.0894, 0.3794], ["Ca", 0.0216, 0.2202, 0.7621], ["Ca", 0.3764, 0.1878, 0.2298], ["O", 0.2974, 0.7573, 0.5877], ["O", 0.9178, 0.4462, 0.4661], ["Ca", 0.7815, 0.5471, 0.3798], ["O", 0.4819, 0.644, 0.6365], ["O", 0.6564, 0.0522, 0.4046], ["Ca", 0.5453, 0.4911, 0.2567], ["O", 0.0874, 0.0471, 0.7884], ["Ca", 0.8125, 0.7587, 0.2505], ["O", 0.1799, 0.8163, 0.2857], ["Ca", 0.7037, 0.3318, 0.1238], ["O", 0.9434, 0.8858, 0.1874], ["Ca", 0.161, 0.1102, 0.9646], ["Ca", 0.426, 0.3683, 0.0441], ["O", 0.2354, 0.3848, 0.3999], ["O", 0.8399, 0.1337, 0.6999], ["Si", 0.7873, 0.2511, 0.6462], ["O", 0.3949, 0.5416, 0.3847], ["Ca", 0.3262, 0.8837, 0.1934], ["Ca", 0.1556, 0.5864, 0.8573], ["O", 0.5962, 0.0219, 0.7271], ["O", 0.7381, 0.2021, 0.9823], ["O", 0.2111, 0.5564, 0.2523], ["O", 0.6072, 0.9955, 0.9677], ["Ca", 0.1581, 0.3916, 0.0718], ["Ca", 0.5715, 0.7278, 0.1315], ["O", 0.8689, 0.8393, 0.4264], ["Si", 0.833, 0.8079, 0.5542], ["O", 0.4728, 0.2809, 0.8758], ["O", 0.1247, 0.7726, 0.7916], ["O", 0.0938, 0.2304, 0.5896], ["O", 0.1258, 0.9193, 0.5389], ["O", 0.0404, 0.0711, 0.1107], ["Ca", 0.7404, 0.8566, 0.0117], ["Ca", 0.913, 0.2151, 0.0731], ["Ca", 0.2635, 0.2185, 0.5164], ["O", 0.3864, 0.3418, 0.6287], ["Ca", 0.4219, 0.6243, 0.9434], ["Ca", 0.8179, 0.0136, 0.3095], ["Ca", 0.6941, 0.5826, 0.9537], ["O", 0.0129, 0.336, 0.2142], ["O", 0.4177, 0.8238, 0.3659], ["O", 0.5443, 0.2539, 0.1694], ["Si", 0.3643, 0.6904, 0.6883], ["O", 0.6906, 0.9007, 0.1907], ["O", 0.1037, 0.4296, 0.7696], ["Ca", 0.253, 0.8353, 0.9297], ["Ca", 0.0983, 0.7352, 0.6059], ["Ca", 0.1051, 0.1661, 0.2699], ["Ca", 0.6469, 0.7007, 0.7145], ["O", 0.9501, 0.6263, 0.2658], ["O", 0.8723, 0.3481, 0.7014], ["O", 0.8753, 0.9103, 0.6367], ["Ca", 0.2357, 0.9665, 0.7106], ["O", 0.4534, 0.0244, 0.1753], ["O", 0.1036, 0.8739, 0.0351], ["O", 0.1437, 0.5796, 0.5085], ["O", 0.8016, 0.4285, 0.9923], ["O", 0.2952, 0.4819, 0.9564], ["O", 0.7849, 0.1816, 0.2272], ["Ca", 0.8914, 0.2853, 0.3633], ["Ca", 0.9853, 0.8962, 0.8095], ["Ca", 0.6417, 0.0853, 0.1222], ["Ca", 0.3043, 0.9525, 0.4673], ["O", 0.346, 0.0713, 0.6073], ["O", 0.6942, 0.8068, 0.5568], ["O", 0.3056, 0.5726, 0.7305], ["O", 0.3811, 0.7664, 0.7987], ["O", 0.547, 0.5297, 0.0631], ["O", 0.6593, 0.2745, 0.6897], ["Ca", 0.2716, 0.6995, 0.3948], ["Ca", 0.0941, 0.7033, 0.1618], ["O", 0.7145, 0.4038, 0.2917], ["Si", 0.9954, 0.9449, 0.0777], ["Ca", 0.9529, 0.4235, 0.8829], ["Ca", 0.4351, 0.1121, 0.9894], ["Ca", 0.0592, 0.5001, 0.3545], ["Ca", 0.5583, 0.4489, 0.6406], ["Ca", 0.6509, 0.2316, 0.3577], ["Ca", 0.8149, 0.5152, 0.6235], ["O", 0.9002, 0.9551, 0.9729], ["O", 0.3249, 0.0024, 0.8886]]}, "run_times": ["r²SCAN and HSE06 on the channel's crystal in our DFT code (4 atoms): 11 s on 16 vCPUs (Intel Xeon).", "melt and quench of the insulator on the channel with PET-MAD, 10 runs (295 atoms): 713 to 2,824 s each on 16 vCPUs (AMD EPYC, Intel Xeon).", "r²SCAN relaxation of the stack in our DFT code, 10 runs (385 atoms): 631 to 1,367 s each on 16 vCPUs (AMD EPYC, Intel Xeon).", "melt, quench and vibrations of the glass with PET-MAD, on its energy's gradient, 6 runs (111 atoms): 3,617 to 3,742 s each on 4 vCPUs (AMD EPYC).", "r²SCAN relaxation of the glass in our DFT code, 6 runs (111 atoms): 150 to 473 s each on 16 vCPUs (AMD EPYC).", "levels of the glass in our DFT code, once with HSE06 and twice with dielectric-dependent PBE0, 6 runs (111 atoms): 240 to 709 s each on 16 vCPUs (AMD EPYC, Intel Xeon)."]}